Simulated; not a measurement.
{"formula": "Hf2ON2", "space_group": "I4/mmm", "property": "point defect", "of": {"defect": "interstitial N"}, "method": {"name": "HSE06 supercell at one k-point, with the atoms held where r²SCAN left them after a search in PBEsol, and corrected for its size", "program": "VASP 6.6.1, with our DFT code for the band gap and the permittivities, and pydefect 0.10.1 for the correction", "known_error": "This sort of defect wasn't checked systematically, but donors' levels deeper than 0.1 eV were 0.3 eV from measured ones on average, and anion vacancies' 0.5 eV."}, "notes": ["Charges from +3 to −3 were calculated, in a supercell of 60 atoms whose images lie 10.9 Å apart. There, at one mean-value k-point, away from Γ, VASP relaxed 29 defect structures with PBEsol, and then, with r²SCAN, the best at each charge that the defect held. A relaxation stops, often at its first step in the second functional, once it is predicted to gain under 4 meV more in the first or 8 meV in the second, and that gain is counted. One that runs out of steps may have up to 50 meV left. The size correction (after Kumagai and Oba) uses a static permittivity of 6.4 to 15.0 by axis.", "VASP then ran HSE06 on seven of the defect's structures and on the perfect cell, with the atoms held. Those are the states that were stable in r²SCAN or might become so, and the hybrid hasn't tested any other charge. The valence-band top is the perfect cell's highest level, moved by r²SCAN's step from its k-point to the true top, and the gap of 3.0 eV is HSE06's by our DFT code. These values leave out spin–orbit coupling, which hardly changes the ground state's gap.", "The search stops at a charge of +3, though the defect has more electrons to lose. So a level may be missing where the Fermi level is low.", "Each charge's spin was chosen in PBEsol, at a k-point that splits degenerate levels, so a higher one may be the true one. Only its likeliest places were calculated, so a lower one may have been missed. Only the nearest neighbours are listed, so longer bonds may be left out.", "The remaining notes are on the crystal's structure and ground state.", "The gap in r²SCAN is typically 20 to 30% too narrow, by our tests."], "caution": "Some of these results are doubtful; see the notes after them.", "structure": {"cell": {"a": 3.991, "c": 10.852}, "sites": [["Hf", "4e", 0, 0, 0.179], ["O", "2a", 0, 0, 0], ["N", "4d", 0, 0.5, 0.25]], "relaxed_in": "r²SCAN", "starting_structure": "a calculated one from the Open Quantum Materials Database"}, "values": {"host_band_gap_eV": 3.02, "stable_charges": [3, 1, 0, -1], "further_charges_may_be_stable": true, "transition_levels": [{"charges": "+3/+1", "above_valence_band_eV": 0.4, "below_conduction_band_eV": 2.62}, {"charges": "+1/0", "above_valence_band_eV": 0.68, "below_conduction_band_eV": 2.35}, {"charges": "0/-1", "above_valence_band_eV": 1.49, "below_conduction_band_eV": 1.53}]}, "ground_state": {"method": "r²SCAN", "program": "our DFT code", "energy_above_hull_meV_per_atom": 46, "magnetic_order": "none"}, "notes_on_the_results": {"notes": ["As the Fermi level rises through the gap, the defect's charge goes from +3 to +1, then 0, then −1. (+3/+1) lies 0.40 eV above the valence-band top and 2.62 eV below the conduction-band bottom. It takes more than one electron at once (negative U), and there the charge +2 lies 0.29 eV higher. (+1/0) lies 0.68 eV above the valence-band top and 2.35 eV below the conduction-band bottom. (0/−1) lies 1.49 eV above the valence-band top and 1.53 eV below the conduction-band bottom.", "Counting from the valence-band top, the study from r²SCAN's energies, in the same gap, has (+3/+1) at 0.43 eV; (+1/0) at 0.48 eV; (0/−1) at 1.43 eV.", "At a charge of −1, it has 1 N at 1.54 Å. At a charge of 0, with one unpaired electron and 55% of the atoms' spin on one N, it has 1 N at 1.41 Å. At a charge of +1, it has 2 N at 1.56 Å. At a charge of +3, it has 1 N at 1.15 Å, and one N atom has moved 1.2 Å towards it.", "At a charge of +3, HSE06 leaves a force of 3.0 eV/Å, net of any in the perfect cell, on an atom, so that state might gain up to some tenths of an eV by relaxing.", "HSE06 often makes so wide a gap too narrow, by a few tenths of an eV or, in the widest, by over 2 eV, so levels may lie further from one edge or both than is given, and one just inside the true gap may be missed.", "The remaining notes are on the crystal's structure and ground state.", "The crystal's relaxation began in space group C2/m with 5 atoms in the primitive cell, and ended within 0.03 Å of the higher symmetry of space group I4/mmm.", "The crystal lies 46 meV per atom above another structure of this formula, one from the Materials Project in space group P1."]}, "run_times": {"this_property": ["Our DFT code, r²SCAN single point, 2 runs (5 atoms): 4 s (128 k-points) and 6 s (512 k-points) on 4 vCPUs (AMD EPYC).", "Our DFT code, HSE06 single point with band energies (5 atoms, 128 k-points, bands at 5 k-points): 42 s on 16 vCPUs (AMD EPYC).", "Our DFT code, r²SCAN single point with band energies (5 atoms, 243 k-points, bands at 4 k-points): 5 s on 4 vCPUs (AMD EPYC).", "Our DFT code, r²SCAN DFPT Γ-point phonons, permittivity and Born charges with their ground state (5 atoms, 192 k-points, 768-point k-mesh for the field's response in a reduced basis, 2,160-point k-mesh for the sum of the electric susceptibility): 2.3 min on 16 vCPUs (AMD EPYC).", "pydefect, finite-size charge corrections, 39 runs: 2 to 3 s each on 4 vCPUs, summing to 87 s.", "Its runs, timed or not, include those on the perfect crystal, and the semilocal search for the defect's structures."]}}